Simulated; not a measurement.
{"material": "amorphous B₃₇H₃₀N₂₅C₈ at 2.038 g/cm³", "nominal_atomic_percent": {"B": 37.0, "C": 8.0, "H": 30.0, "N": 25.0}, "how_its_cells_were_made": "Learned potentials (NEPs) cooled 6 melts of about 125 atoms (starting temperature 3700 to 4000 K) at 8.2 to 540 K/ps, at the stated density. Of several coolings of each, the amorphous one of lowest energy was annealed by the learned potential PET-MAD. The amorphous ones were 6 from NEP89. VASP, in r²SCAN+rVV10 without spin, then relaxed each glass's atoms at 0 K. Springs hindered gas molecules from forming while it was hot. The density is an input. So fast a quench leaves far more dangling bonds than a real film has, and the composition may really crystallise or unmix.", "cell": "Number 1 of 6. One cell's values scatter about the glass's.", "atoms_in_the_cell": {"B": 46, "C": 10, "H": 37, "N": 31}, "structure": {"method": "A learned potential's quench, last relaxed in r²SCAN+rVV10 by our DFT code.", "cubic_cell_side_angstrom": 9.609, "positions_angstrom": {"B": [[9.54, 6.15, 0.16], [6.8, 7.66, 1.14], [5.67, 4.6, 8.14], [3.15, 7.34, 3.28], [7.65, 6.28, 3.97], [1.61, 1.77, 0.95], [3.27, 4.88, 4.12], [8.92, 6.02, 8.15], [3.11, 1.59, 6.39], [7.96, 7.88, 6.51], [8.34, 7.73, 1.87], [6.48, 2.42, 7.3], [3.67, 8.04, 9.04], [2.44, 9.09, 1.29], [6.85, 4.39, 5.6], [4.32, 5.75, 8.72], [6.35, 9.44, 6.48], [3.6, 4.41, 1.18], [5.2, 6.19, 4.78], [3.14, 0.91, 8.8], [5.51, 6.33, 2.79], [0.91, 3.3, 3.04], [6.01, 7.65, 8.31], [1.26, 2.99, 5.62], [4.99, 0.98, 4.74], [0.52, 0.19, 2.68], [0.81, 4.0, 0.66], [8.61, 2.93, 6.58], [5.02, 3.48, 4.39], [2.55, 9.37, 4.57], [5.31, 2.54, 9.49], [0.41, 1.28, 4.15], [9.11, 4.42, 4.71], [4.16, 5.03, 6.23], [1.84, 2.91, 8.21], [5.51, 8.93, 2.52], [8.39, 0.58, 0.9], [9.4, 5.49, 2.53], [2.95, 2.17, 3.87], [0.85, 5.33, 8.27], [2.77, 6.69, 0.74], [8.37, 8.19, 9.03], [5.98, 8.5, 4.07], [8.0, 0.93, 8.06], [0.47, 7.75, 6.96], [3.69, 6.81, 5.11]], "C": [[1.39, 8.89, 7.35], [3.45, 1.05, 4.94], [4.06, 6.07, 3.47], [7.9, 2.04, 1.23], [3.49, 9.35, 0.14], [5.81, 2.18, 4.12], [1.05, 9.46, 4.13], [2.36, 7.61, 1.91], [2.86, 5.48, 5.48], [4.67, 3.29, 1.08]], "H": [[2.56, 7.34, 9.19], [7.99, 5.51, 8.71], [5.64, 1.97, 3.05], [4.41, 9.42, 2.57], [5.83, 7.47, 6.3], [6.53, 5.25, 7.57], [1.3, 9.21, 8.38], [8.37, 8.97, 6.14], [8.09, 2.76, 0.44], [8.11, 7.14, 5.6], [6.81, 1.94, 1.3], [4.46, 0.02, 0.58], [4.77, 7.39, 1.11], [8.97, 1.45, 4.72], [4.39, 2.56, 1.83], [9.44, 5.24, 7.31], [6.12, 5.36, 2.42], [1.11, 0.13, 6.73], [0.46, 8.66, 4.57], [1.72, 6.0, 7.8], [1.96, 5.45, 6.07], [9.57, 1.42, 2.94], [0.22, 1.79, 7.93], [6.87, 2.09, 4.31], [0.67, 7.07, 6.01], [2.78, 4.38, 2.02], [8.03, 9.59, 2.85], [3.05, 1.75, 2.75], [4.4, 0.27, 7.32], [1.36, 7.42, 2.32], [0.48, 8.04, 0.64], [5.55, 3.82, 1.5], [6.17, 0.09, 1.86], [5.45, 1.36, 9.57], [5.6, 5.27, 9.26], [2.42, 8.65, 7.08], [8.2, 2.46, 2.18]], "N": [[9.21, 7.53, 0.54], [6.93, 7.75, 9.33], [8.9, 1.91, 7.56], [1.47, 0.47, 1.55], [7.24, 3.22, 6.33], [6.33, 6.97, 4.1], [0.21, 5.23, 1.15], [5.81, 9.42, 5.16], [4.29, 4.86, 7.6], [9.6, 3.65, 5.82], [3.69, 3.51, 3.99], [8.61, 6.62, 2.93], [1.44, 2.5, 4.19], [3.49, 5.58, 0.36], [8.84, 7.46, 7.71], [2.08, 2.6, 6.74], [2.17, 1.89, 9.19], [1.12, 4.01, 8.83], [0.18, 4.46, 3.44], [1.07, 2.95, 1.6], [6.46, 7.99, 6.94], [5.9, 3.14, 8.36], [7.84, 5.08, 4.8], [5.42, 4.7, 5.29], [3.07, 8.02, 4.51], [4.62, 7.24, 8.48], [8.44, 0.08, 9.18], [5.51, 7.49, 1.79], [3.73, 1.0, 7.52], [8.71, 9.28, 2.15], [6.69, 0.93, 7.35]]}}, "density": {"method": "It's an input.", "g_per_cm3": 2.04}, "pressure": {"method": "The static pressure at that density, in r²SCAN+rVV10 by our DFT code.", "known_error": "It was within 1.5 GPa of VASP's in 19 films. It depends on the quench, and isn't a prediction of a deposited film's stress.", "gpa": 5.9}, "thermal_conductivity": {"method": "Calculated by the harmonic theory of Allen and Feldman, in r²SCAN+rVV10 without spin, by our plane-wave PAW DFT code. That relaxed the cell's atoms again at its volume, to 0.003 eV/Å, and found its force constants by perturbation theory, at 500 eV and the k-point (¼, ¼, ¼). They were interpolated to 4×4×4 wavevectors, with the long-ranged forces of the Born charges. A mode's diffusivity sums its couplings to the others by the heat flux, and we gave that sum's delta function a Gaussian's standard deviation of 2.4 meV, which is four spacings of the lower half of the modes. The modes have Bose–Einstein statistics, and the structure is frozen at every temperature. Anharmonicity, the long free paths of sound waves, any electrons' heat and a film's interfaces are left out.", "known_error": "It failed its check, and can read far too low. For 17 films of silicon nitride, silicon and carbon at room temperature, it gave a median 0.7 of the measured value, and 0.4 to 1.0 for eight in ten. It told them apart no better than one constant does. Hydrogenated silicon came out at a third of the measured value, and a bulk diamond-like carbon at under a tenth. Three carbon films read 0.8 to 1.5 at room temperature, and 0.4 to 0.9 at 100 K.", "at_300_k_w_per_m_k": 1.19, "along_x_y_and_z_at_300_k_w_per_m_k": [0.917, 1.4, 1.27], "by_temperature_w_per_m_k": {"100 K": 0.379, "150 K": 0.62, "200 K": 0.84, "250 K": 1.03, "300 K": 1.19, "400 K": 1.44, "500 K": 1.62, "600 K": 1.73}}, "dielectric_response": {"method": "Perturbation theory in r²SCAN+rVV10 by our DFT code, on a shifted 2×2×2 mesh, with the ions' part from the harmonic modes at Γ. One soft mode can dominate that part in a cell.", "known_error": "These weren't checked against measurements, and defect levels in a quenched cell's gap can inflate them. In 16 cells the electronic constant was a median 7% above that of a method in VASP, and the static one 11%.", "electronic_dielectric_constant": 4.34, "static_dielectric_constant": 6.07, "mean_born_charges_e": {"B": 1.67, "C": -1.26, "H": -0.07, "N": -1.99}}, "notes_on_the_results": {"remarks": ["The cells together hold free molecules, which a real film might lose: 1 H2."]}, "run_times": ["r²SCAN+rVV10 relaxation, perturbation theory with a field and Allen–Feldman sums in our DFT code (124 atoms): 515 s on 16 vCPUs (AMD EPYC)."]}